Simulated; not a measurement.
{"material": "amorphous MgSnO₃ on Ge", "family": "amorphous insulators on silicon, germanium and other cubic channels", "design": {"channel": "Ge", "host": "Sn", "guest": "Mg", "share": 0.5, "nitrogen": 0}, "what": "one periodic stack of amorphous MgSnO₃ and Ge(001), with two interfaces", "formula": "Mg29Sn29Ge88O103", "method": "A stack is periodic, with two abrupt interfaces on Ge(001), and has no native oxide, interlayer, hydrogen or fixed charge. The insulator has just enough extra anions to take the electrons of the faces' cut bonds. The insulator was melted and quenched between the faces by the learned potential PET-MAD, with every mass set to 25 u, under restraints that keep the channel whole, its back bonds free of anions, the anions apart and the film unpolarised. Then r²SCAN relaxed it for up to about eight steps at one k-point, with the channel's inner planes held, and lined up the two sides by the potentials at their atoms. The insulator's edges are medians over 6 cells of the glass alone, which PET-MAD quenched and r²SCAN relaxed. They are from PBE0 with 1/ε∞ of exact exchange, in one snapshot of PET-MAD's zero-point and 300 K vibrations. The channel's edges are HSE06's at r²SCAN's lattice, with the valence edge raised as spin–orbit coupling raises r²SCAN's. The code is our DFT code, but for the channel's lattice and spin–orbit shift and the glass's ε∞, which are VASP's.", "check_against_measurements": {"summary": "This method failed its check, against internal photoemission from one group on 12 channels and photoemission from seven groups on silicon. Between channels, a change in the insulator's conduction edge over the channel's valence edge was 0.68 eV off (root mean square), where 0.5 was allowed and predicting no change gives 0.70. A change of insulator was 0.69 eV off for electrons, against 0.64, and 0.87 for holes, against 0.92. Without silica, both were about twice as far off as predicting no change. Against internal photoemission, the conduction edges of insulators other than silica lay 0.5 eV too low on silicon, on average, and 0.5 eV too high on germanium. Barriers for holes were 0.7 eV too high on average, and Al₂O₃'s and HfO₂'s on silicon 0.9 to 2.3 eV too high. Nine of the alloy channels weren't compared, SiGe among them. The channel's gap, which the barrier for electrons subtracts, is unchecked, as are the density, the permittivity and the bonds.", "properties": {}}, "caveats": ["The potential feels no long-range field, and it sets where the ions near the interface end up, and so the interface's dipole. Melting eight pairs again in r²SCAN moved their mean barriers by up to 0.7 eV, and the standard errors leave that out.", "A stack has a gap if r²SCAN gives it over 0.3 eV at its one k-point. The others are averaged in, and the mean is unsound if they are the majority.", "By our own rule, a cell is partly crystallised if its cations' strongest Bragg peak is over half a perfect crystal's. Glassy ones have 0.15 to 0.4 of it, and some lie between.", "The hybrid's gaps of these glasses can miss those of real films by about 2 eV either way. Silica's is 9.9 eV against a measured 8.9 (Afanas'ev and Stesmans, 2000)."], "this_stack": {"electron_barrier_ev": 0.345, "hole_barrier_ev": 3.036, "r2scan_gap_at_one_k_point_ev": 0.673}, "mean_of_all_stacks": {"electron_barrier_ev": null, "hole_barrier_ev": null, "percent_with_a_gap": 30.0}, "partly_crystallised": false, "strongest_bragg_peak_of_the_cations": 0.335, "mean_atom_of_the_channel_faces": {"bonds_to_insulator_anions": 2.062, "bonds_to_insulator_cations": 0.062, "bonds_along_the_face": 0.0, "share_with_under_four_bonds": 0.0}, "largest_force_left_ev_angstrom": 0.449, "quench_ps": 14.1, "structure_from_learned_potential": {"lattice_angstrom": [[11.361, 0.0, 0.0], [0.0, 11.361, 0.0], [0.0, 0.0, 32.606]], "sites_fractional": [["Ge", 0.0281, 0.0108, 0.4428], ["Ge", 0.2467, 0.2319, 0.432], ["Ge", 0.0281, 0.5023, 0.4373], ["Ge", 0.2391, 0.7177, 0.4414], ["Ge", 0.5211, 0.0244, 0.4341], ["Ge", 0.7382, 0.2258, 0.4399], ["Ge", 0.5165, 0.5244, 0.4299], ["Ge", 0.7281, 0.7335, 0.4418], ["Ge", 0.1345, 0.374, 0.3905], ["Ge", 0.384, 0.1243, 0.3888], ["Ge", 0.1309, 0.8675, 0.3978], ["Ge", 0.378, 0.636, 0.3891], ["Ge", 0.6325, 0.3714, 0.3947], ["Ge", 0.8826, 0.1182, 0.3967], ["Ge", 0.6289, 0.8748, 0.394], ["Ge", 0.8773, 0.6227, 0.3985], ["Ge", 0.9993, 0.2491, 0.3504], ["Ge", 0.2498, 0.9953, 0.3503], ["Ge", 0.9998, 0.7505, 0.3523], ["Ge", 0.2549, 0.5029, 0.3479], ["Ge", 0.5039, 0.2559, 0.3483], ["Ge", 0.7551, 0.9996, 0.3507], ["Ge", 0.5043, 0.759, 0.3478], ["Ge", 0.7541, 0.5009, 0.3512], ["Ge", 0.125, 0.125, 0.3049], ["Ge", 0.375, 0.375, 0.3049], ["Ge", 0.125, 0.625, 0.3049], ["Ge", 0.375, 0.875, 0.3049], ["Ge", 0.625, 0.125, 0.3049], ["Ge", 0.875, 0.375, 0.3049], ["Ge", 0.625, 0.625, 0.3049], ["Ge", 0.875, 0.875, 0.3049], ["Ge", 0.0, 0.0, 0.2613], ["Ge", 0.25, 0.25, 0.2613], ["Ge", 0.0, 0.5, 0.2613], ["Ge", 0.25, 0.75, 0.2613], ["Ge", 0.5, 0.0, 0.2613], ["Ge", 0.75, 0.25, 0.2613], ["Ge", 0.5, 0.5, 0.2613], ["Ge", 0.75, 0.75, 0.2613], ["Ge", 0.125, 0.375, 0.2178], ["Ge", 0.375, 0.125, 0.2178], ["Ge", 0.125, 0.875, 0.2178], ["Ge", 0.375, 0.625, 0.2178], ["Ge", 0.625, 0.375, 0.2178], ["Ge", 0.875, 0.125, 0.2178], ["Ge", 0.625, 0.875, 0.2178], ["Ge", 0.875, 0.625, 0.2178], ["Ge", 0.0, 0.25, 0.1742], ["Ge", 0.25, 0.0, 0.1742], ["Ge", 0.0, 0.75, 0.1742], ["Ge", 0.25, 0.5, 0.1742], ["Ge", 0.5, 0.25, 0.1742], ["Ge", 0.75, 0.0, 0.1742], ["Ge", 0.5, 0.75, 0.1742], ["Ge", 0.75, 0.5, 0.1742], ["Ge", 0.125, 0.125, 0.1307], ["Ge", 0.375, 0.375, 0.1307], ["Ge", 0.125, 0.625, 0.1307], ["Ge", 0.375, 0.875, 0.1307], ["Ge", 0.625, 0.125, 0.1307], ["Ge", 0.875, 0.375, 0.1307], ["Ge", 0.625, 0.625, 0.1307], ["Ge", 0.875, 0.875, 0.1307], ["Ge", 0.0029, 0.9964, 0.0857], ["Ge", 0.2492, 0.2519, 0.0871], ["Ge", 0.9987, 0.498, 0.0877], ["Ge", 0.2552, 0.75, 0.0844], ["Ge", 0.5054, 0.9954, 0.0882], ["Ge", 0.7553, 0.2469, 0.0872], ["Ge", 0.4986, 0.5038, 0.0847], ["Ge", 0.7503, 0.7481, 0.0843], ["Ge", 0.1272, 0.3805, 0.044], ["Ge", 0.3822, 0.1261, 0.0488], ["Ge", 0.1328, 0.8801, 0.041], ["Ge", 0.3821, 0.6323, 0.0364], ["Ge", 0.637, 0.3825, 0.0464], ["Ge", 0.8822, 0.1216, 0.0424], ["Ge", 0.6306, 0.8805, 0.0407], ["Ge", 0.8767, 0.6168, 0.042], ["Ge", 0.9923, 0.2656, 0.0005], ["Ge", 0.276, 0.0044, 0.0006], ["Ge", 0.0253, 0.7248, 0.0042], ["Ge", 0.2293, 0.5188, 0.9978], ["Ge", 0.5267, 0.2337, 0.0091], ["Ge", 0.736, 0.0249, 0.9965], ["Ge", 0.4856, 0.7947, 0.9931], ["Ge", 0.7741, 0.4724, 0.9956], ["O", 0.5851, 0.3796, 0.7038], ["O", 0.5548, 0.7341, 0.53], ["O", 0.4459, 0.5355, 0.9084], ["O", 0.2421, 0.4835, 0.537], ["O", 0.2988, 0.9051, 0.7009], ["Sn", 0.9748, 0.9238, 0.7634], ["O", 0.0218, 0.9872, 0.4946], ["O", 0.7821, 0.99, 0.9459], ["Mg", 0.0713, 0.52, 0.5282], ["O", 0.0954, 0.2986, 0.7957], ["O", 0.5683, 0.0401, 0.8886], ["O", 0.9912, 0.491, 0.6997], ["O", 0.2277, 0.6432, 0.8411], ["Sn", 0.8481, 0.5781, 0.6877], ["Mg", 0.5642, 0.2068, 0.6757], ["Sn", 0.6514, 0.1812, 0.8682], ["O", 0.6253, 0.1269, 0.4547], ["Mg", 0.8108, 0.5233, 0.591], ["O", 0.9108, 0.5856, 0.8216], ["Sn", 0.515, 0.7519, 0.5905], ["O", 0.6681, 0.8567, 0.5884], ["O", 0.2137, 0.3083, 0.6286], ["Sn", 0.7722, 0.4191, 0.8972], ["O", 0.1542, 0.1166, 0.7083], ["Sn", 0.4856, 0.6975, 0.895], ["O", 0.874, 0.3587, 0.8479], ["Mg", 0.6174, 0.5757, 0.5216], ["O", 0.0177, 0.9953, 0.9236], ["O", 0.0713, 0.8732, 0.717], ["O", 0.5615, 0.7801, 0.9446], ["O", 0.8118, 0.816, 0.8825], ["Sn", 0.7697, 0.7836, 0.545], ["Sn", 0.2442, 0.8249, 0.8539], ["O", 0.7578, 0.3367, 0.5713], ["O", 0.1947, 0.3701, 0.7075], ["O", 0.5463, 0.1282, 0.5594], ["O", 0.6087, 0.3972, 0.791], ["O", 0.5291, 0.167, 0.8214], ["Mg", 0.894, 0.1234, 0.9236], ["Mg", 0.1107, 0.1912, 0.6004], ["O", 0.4105, 0.4677, 0.7532], ["Sn", 0.2847, 0.6762, 0.6387], ["O", 0.1511, 0.4284, 0.8739], ["O", 0.6192, 0.1256, 0.9865], ["O", 0.1539, 0.8044, 0.633], ["O", 0.9834, 0.2913, 0.6317], ["Mg", 0.1399, 0.1138, 0.5133], ["O", 0.7056, 0.5475, 0.8562], ["Mg", 0.3189, 0.4879, 0.7028], ["Sn", 0.1499, 0.0996, 0.905], ["Mg", 0.4433, 0.9526, 0.6732], ["O", 0.855, 0.3395, 0.9966], ["O", 0.4687, 0.6319, 0.8322], ["Mg", 0.1656, 0.1549, 0.7658], ["Mg", 0.4354, 0.8504, 0.5111], ["O", 0.3204, 0.7453, 0.9036], ["O", 0.9989, 0.4243, 0.4834], ["O", 0.7856, 0.2774, 0.4877], ["O", 0.7988, 0.1036, 0.5987], ["Sn", 0.5164, 0.7889, 0.804], ["O", 0.626, 0.9132, 0.7873], ["O", 0.6253, 0.1879, 0.7457], ["O", 0.3006, 0.074, 0.644], ["O", 0.911, 0.4742, 0.9258], ["O", 0.3052, 0.7523, 0.4882], ["O", 0.6677, 0.6919, 0.782], ["Mg", 0.2929, 0.4393, 0.5989], ["O", 0.916, 0.7977, 0.8013], ["Sn", 0.7753, 0.7043, 0.8347], ["O", 0.3972, 0.3236, 0.568], ["O", 0.357, 0.662, 0.5819], ["O", 0.3919, 0.7235, 0.7643], ["Sn", 0.4792, 0.2753, 0.7705], ["Mg", 0.2284, 0.7904, 0.7373], ["O", 0.5815, 0.3197, 0.6263], ["Sn", 0.3711, 0.3903, 0.5116], ["O", 0.3973, 0.8891, 0.8313], ["O", 0.777, 0.613, 0.5407], ["O", 0.8138, 0.9733, 0.7458], ["O", 0.608, 0.7849, 0.862], ["O", 0.3983, 0.4939, 0.4633], ["O", 0.6818, 0.4765, 0.9515], ["O", 0.3911, 0.4982, 0.6475], ["O", 0.773, 0.2339, 0.9102], ["O", 0.1555, 0.561, 0.6227], ["O", 0.8336, 0.7383, 0.7105], ["O", 0.8983, 0.6369, 0.6284], ["Sn", 0.5741, 0.4896, 0.6516], ["O", 0.9162, 0.8442, 0.5739], ["Sn", 0.9605, 0.8366, 0.9108], ["Mg", 0.5409, 0.469, 0.8425], ["Mg", 0.0811, 0.4211, 0.6535], ["O", 0.526, 0.0651, 0.6378], ["O", 0.7717, 0.8187, 0.4844], ["Mg", 0.806, 0.4516, 0.8012], ["O", 0.4146, 0.2167, 0.7113], ["O", 0.131, 0.6317, 0.9801], ["O", 0.2789, 0.2185, 0.8881], ["O", 0.4341, 0.7835, 0.6451], ["O", 0.5822, 0.6155, 0.6958], ["O", 0.9564, 0.4502, 0.564], ["Mg", 0.5312, 0.4131, 0.9342], ["Sn", 0.3273, 0.5708, 0.7948], ["O", 0.6261, 0.6141, 0.4584], ["O", 0.9322, 0.7727, 0.9647], ["O", 0.0267, 0.0723, 0.7903], ["O", 0.132, 0.6076, 0.459], ["Sn", 0.7073, 0.8307, 0.7362], ["O", 0.2429, 0.9942, 0.8705], ["Sn", 0.7402, 0.3168, 0.7273], ["O", 0.2907, 0.2586, 0.4833], ["O", 0.7827, 0.1243, 0.8288], ["Mg", 0.4568, 0.73, 0.7038], ["O", 0.1352, 0.1322, 0.4501], ["O", 0.1508, 0.5625, 0.7732], ["Sn", 0.5762, 0.2992, 0.566], ["O", 0.4545, 0.297, 0.9667], ["O", 0.0743, 0.7705, 0.8723], ["Sn", 0.9371, 0.2135, 0.8174], ["O", 0.6026, 0.5903, 0.6004], ["O", 0.8762, 0.3041, 0.7669], ["Sn", 0.8181, 0.26, 0.6264], ["Mg", 0.264, 0.5455, 0.8968], ["Mg", 0.2989, 0.2775, 0.9453], ["O", 0.2402, 0.1079, 0.9604], ["O", 0.555, 0.4131, 0.5192], ["Sn", 0.39, 0.0722, 0.5877], ["Mg", 0.0705, 0.4202, 0.7469], ["Mg", 0.648, 0.0268, 0.5976], ["O", 0.057, 0.0369, 0.6261], ["O", 0.0079, 0.1868, 0.5472], ["O", 0.4222, 0.9066, 0.5689], ["O", 0.7715, 0.4927, 0.7395], ["O", 0.024, 0.1887, 0.8729], ["O", 0.0913, 0.6801, 0.5468], ["Sn", 0.059, 0.6742, 0.8129], ["O", 0.252, 0.4439, 0.9516], ["O", 0.2855, 0.6573, 0.6995], ["Mg", 0.6647, 0.905, 0.907], ["O", 0.3769, 0.9014, 0.9792], ["O", 0.4388, 0.9719, 0.473], ["O", 0.0279, 0.2318, 0.9485], ["Mg", 0.6902, 0.0672, 0.7813], ["O", 0.5616, 0.869, 0.7084], ["Mg", 0.9402, 0.0165, 0.5831], ["Mg", 0.5923, 0.52, 0.7453], ["Mg", 0.2562, 0.66, 0.5351], ["Sn", 0.2644, 0.2256, 0.6796], ["Sn", 0.1568, 0.9664, 0.6696], ["Sn", 0.0291, 0.7166, 0.6006], ["Sn", 0.2327, 0.3163, 0.8374], ["Mg", 0.0144, 0.3627, 0.8991], ["O", 0.3141, 0.2114, 0.7936], ["O", 0.6004, 0.3513, 0.8824], ["O", 0.3655, 0.4286, 0.8325], ["O", 0.7641, 0.4596, 0.6494], ["O", 0.1535, 0.8214, 0.7949], ["O", 0.2399, 0.1137, 0.5613], ["Mg", 0.4193, 0.0533, 0.8525], ["O", 0.7519, 0.21, 0.6793], ["Sn", 0.9048, 0.3193, 0.5291]]}, "structure_after_r2scan": {"lattice_angstrom": [[11.361, 0.0, 0.0], [0.0, 11.361, 0.0], [0.0, 0.0, 32.606]], "sites_fractional": [["Ge", 0.0207, 0.0123, 0.4405], ["Ge", 0.2379, 0.234, 0.4314], ["Ge", 0.0194, 0.5058, 0.4363], ["Ge", 0.2312, 0.72, 0.4389], ["Ge", 0.5151, 0.0257, 0.4326], ["Ge", 0.7302, 0.2284, 0.4381], ["Ge", 0.5072, 0.5223, 0.4288], ["Ge", 0.7162, 0.7325, 0.4413], ["Ge", 0.1284, 0.3765, 0.3906], ["Ge", 0.3791, 0.128, 0.3888], ["Ge", 0.1253, 0.8697, 0.3968], ["Ge", 0.3726, 0.6357, 0.3885], ["Ge", 0.6268, 0.3729, 0.3941], ["Ge", 0.8771, 0.1204, 0.3963], ["Ge", 0.6224, 0.8749, 0.3937], ["Ge", 0.8697, 0.6245, 0.3987], ["Ge", 0.9975, 0.2483, 0.3496], ["Ge", 0.2485, 0.9961, 0.3496], ["Ge", 0.9968, 0.7491, 0.3514], ["Ge", 0.2522, 0.5013, 0.3474], ["Ge", 0.5018, 0.2551, 0.3475], ["Ge", 0.7523, 0.9985, 0.35], ["Ge", 0.5015, 0.7567, 0.3469], ["Ge", 0.7513, 0.5001, 0.3505], ["Ge", 0.125, 0.125, 0.3049], ["Ge", 0.375, 0.375, 0.3049], ["Ge", 0.125, 0.625, 0.3049], ["Ge", 0.375, 0.875, 0.3049], ["Ge", 0.625, 0.125, 0.3049], ["Ge", 0.875, 0.375, 0.3049], ["Ge", 0.625, 0.625, 0.3049], ["Ge", 0.875, 0.875, 0.3049], ["Ge", 0.0, 0.0, 0.2613], ["Ge", 0.25, 0.25, 0.2613], ["Ge", 0.0, 0.5, 0.2613], ["Ge", 0.25, 0.75, 0.2613], ["Ge", 0.5, 0.0, 0.2613], ["Ge", 0.75, 0.25, 0.2613], ["Ge", 0.5, 0.5, 0.2613], ["Ge", 0.75, 0.75, 0.2613], ["Ge", 0.125, 0.375, 0.2178], ["Ge", 0.375, 0.125, 0.2178], ["Ge", 0.125, 0.875, 0.2178], ["Ge", 0.375, 0.625, 0.2178], ["Ge", 0.625, 0.375, 0.2178], ["Ge", 0.875, 0.125, 0.2178], ["Ge", 0.625, 0.875, 0.2178], ["Ge", 0.875, 0.625, 0.2178], ["Ge", 0.0, 0.25, 0.1742], ["Ge", 0.25, 0.0, 0.1742], ["Ge", 0.0, 0.75, 0.1742], ["Ge", 0.25, 0.5, 0.1742], ["Ge", 0.5, 0.25, 0.1742], ["Ge", 0.75, 0.0, 0.1742], ["Ge", 0.5, 0.75, 0.1742], ["Ge", 0.75, 0.5, 0.1742], ["Ge", 0.125, 0.125, 0.1307], ["Ge", 0.375, 0.375, 0.1307], ["Ge", 0.125, 0.625, 0.1307], ["Ge", 0.375, 0.875, 0.1307], ["Ge", 0.625, 0.125, 0.1307], ["Ge", 0.875, 0.375, 0.1307], ["Ge", 0.625, 0.625, 0.1307], ["Ge", 0.875, 0.875, 0.1307], ["Ge", 0.0038, 0.9937, 0.0866], ["Ge", 0.2495, 0.2514, 0.0875], ["Ge", 0.9975, 0.4978, 0.0868], ["Ge", 0.2551, 0.7499, 0.0849], ["Ge", 0.5026, 0.9967, 0.0888], ["Ge", 0.7528, 0.25, 0.0865], ["Ge", 0.5031, 0.5002, 0.0842], ["Ge", 0.7515, 0.7435, 0.084], ["Ge", 0.1274, 0.3786, 0.0428], ["Ge", 0.3821, 0.1284, 0.0482], ["Ge", 0.1321, 0.878, 0.0411], ["Ge", 0.3805, 0.6309, 0.0368], ["Ge", 0.6437, 0.3873, 0.0417], ["Ge", 0.879, 0.1156, 0.0436], ["Ge", 0.6222, 0.8729, 0.0424], ["Ge", 0.8771, 0.6143, 0.0386], ["Ge", 0.986, 0.2617, 0.0013], ["Ge", 0.2686, 0.0081, 0.0019], ["Ge", 0.0304, 0.7227, 0.0029], ["Ge", 0.2319, 0.5176, 0.9972], ["Ge", 0.5297, 0.2324, 0.0088], ["Ge", 0.728, 0.0142, 0.0004], ["Ge", 0.4732, 0.7982, 0.9939], ["Ge", 0.7844, 0.4731, 0.9845], ["O", 0.5495, 0.3945, 0.7042], ["O", 0.5404, 0.7477, 0.5304], ["O", 0.4322, 0.5479, 0.9039], ["O", 0.2231, 0.4962, 0.5361], ["O", 0.2666, 0.9153, 0.7006], ["Sn", 0.9474, 0.94, 0.7645], ["O", 0.0095, 0.992, 0.4924], ["O", 0.7672, 0.9802, 0.9476], ["Mg", 0.0505, 0.5278, 0.5282], ["O", 0.0588, 0.3275, 0.7931], ["O", 0.5409, 0.048, 0.891], ["O", 0.9605, 0.5034, 0.6994], ["O", 0.1905, 0.6635, 0.8413], ["Sn", 0.8177, 0.5917, 0.6881], ["Mg", 0.5322, 0.2219, 0.676], ["Sn", 0.6179, 0.1887, 0.8682], ["O", 0.6213, 0.1261, 0.4529], ["Mg", 0.7896, 0.5293, 0.5919], ["O", 0.8794, 0.6033, 0.8225], ["Sn", 0.4884, 0.7665, 0.591], ["O", 0.6437, 0.8661, 0.5904], ["O", 0.1848, 0.3196, 0.6277], ["Sn", 0.7305, 0.4267, 0.896], ["O", 0.1232, 0.1308, 0.7075], ["Sn", 0.4575, 0.714, 0.8938], ["O", 0.8517, 0.3782, 0.8519], ["Mg", 0.5958, 0.5852, 0.5218], ["O", 0.9748, 0.025, 0.9157], ["O", 0.0366, 0.888, 0.7164], ["O", 0.5419, 0.7855, 0.9435], ["O", 0.7803, 0.8169, 0.8851], ["Sn", 0.7388, 0.7902, 0.5452], ["Sn", 0.2099, 0.8405, 0.857], ["O", 0.7339, 0.3442, 0.5726], ["O", 0.167, 0.3849, 0.7066], ["O", 0.5226, 0.1407, 0.5597], ["O", 0.5645, 0.408, 0.792], ["O", 0.492, 0.1741, 0.8232], ["Mg", 0.8512, 0.138, 0.9336], ["Mg", 0.0844, 0.2002, 0.5994], ["O", 0.3729, 0.4868, 0.7544], ["Sn", 0.2561, 0.6891, 0.6373], ["O", 0.1172, 0.4476, 0.8784], ["O", 0.624, 0.1238, 0.9868], ["O", 0.1242, 0.8166, 0.6318], ["O", 0.9564, 0.3019, 0.6322], ["Mg", 0.1183, 0.1235, 0.5116], ["O", 0.6748, 0.5558, 0.8544], ["Mg", 0.2931, 0.5021, 0.7019], ["Sn", 0.1208, 0.121, 0.9078], ["Mg", 0.4108, 0.968, 0.6729], ["O", 0.8433, 0.3266, 0.9935], ["O", 0.4354, 0.649, 0.831], ["Mg", 0.13, 0.1829, 0.764], ["Mg", 0.4181, 0.8608, 0.5102], ["O", 0.2916, 0.7523, 0.9042], ["O", 0.9844, 0.4303, 0.4829], ["O", 0.7668, 0.287, 0.4865], ["O", 0.7718, 0.1094, 0.6005], ["Sn", 0.4815, 0.8072, 0.8032], ["O", 0.5926, 0.9301, 0.7865], ["O", 0.5913, 0.2005, 0.7465], ["O", 0.272, 0.0859, 0.6437], ["O", 0.8678, 0.4776, 0.933], ["O", 0.2939, 0.7574, 0.4863], ["O", 0.635, 0.708, 0.7819], ["Mg", 0.2661, 0.4489, 0.5979], ["O", 0.8785, 0.8169, 0.8022], ["Sn", 0.7408, 0.7189, 0.8345], ["O", 0.3701, 0.3301, 0.5675], ["O", 0.3296, 0.6821, 0.5804], ["O", 0.3554, 0.7433, 0.7642], ["Sn", 0.4432, 0.2821, 0.7723], ["Mg", 0.1907, 0.8001, 0.7366], ["O", 0.5491, 0.3358, 0.6271], ["Sn", 0.3486, 0.398, 0.5108], ["O", 0.3645, 0.9017, 0.8343], ["O", 0.7537, 0.6195, 0.5425], ["O", 0.7848, 0.9852, 0.7459], ["O", 0.5795, 0.8, 0.8603], ["O", 0.384, 0.4857, 0.4597], ["O", 0.6534, 0.4773, 0.951], ["O", 0.361, 0.5124, 0.6461], ["O", 0.7446, 0.2431, 0.9085], ["O", 0.1284, 0.5722, 0.621], ["O", 0.7997, 0.7518, 0.7095], ["O", 0.8754, 0.6452, 0.6287], ["Sn", 0.5437, 0.506, 0.6519], ["O", 0.8876, 0.852, 0.573], ["Sn", 0.9243, 0.8609, 0.913], ["Mg", 0.4983, 0.4811, 0.8447], ["Mg", 0.0524, 0.4351, 0.6528], ["O", 0.4973, 0.0802, 0.6381], ["O", 0.7544, 0.8184, 0.4845], ["Mg", 0.7762, 0.4682, 0.8026], ["O", 0.3819, 0.2284, 0.7122], ["O", 0.1302, 0.6249, 0.9774], ["O", 0.2587, 0.2309, 0.8898], ["O", 0.4032, 0.7995, 0.6447], ["O", 0.5429, 0.6294, 0.6968], ["O", 0.9346, 0.4574, 0.5636], ["Mg", 0.494, 0.4255, 0.9372], ["Sn", 0.291, 0.5897, 0.7952], ["O", 0.6116, 0.6153, 0.4584], ["O", 0.9393, 0.7816, 0.9644], ["O", 0.9936, 0.0945, 0.7884], ["O", 0.1235, 0.6119, 0.4572], ["Sn", 0.6758, 0.8446, 0.7361], ["O", 0.2147, 0.0051, 0.8772], ["Sn", 0.7027, 0.3333, 0.7286], ["O", 0.2686, 0.2638, 0.4839], ["O", 0.7536, 0.1407, 0.8292], ["Mg", 0.4207, 0.748, 0.7038], ["O", 0.1275, 0.1322, 0.4477], ["O", 0.1159, 0.5949, 0.7716], ["Sn", 0.5507, 0.3113, 0.5672], ["O", 0.4515, 0.2852, 0.9658], ["O", 0.0379, 0.7945, 0.873], ["Sn", 0.9081, 0.2321, 0.8178], ["O", 0.5703, 0.6051, 0.6009], ["O", 0.8291, 0.3177, 0.7709], ["Sn", 0.793, 0.2646, 0.6272], ["Mg", 0.2461, 0.5513, 0.8957], ["Mg", 0.2933, 0.2713, 0.9476], ["O", 0.218, 0.1121, 0.9629], ["O", 0.5311, 0.425, 0.5209], ["Sn", 0.3643, 0.0863, 0.587], ["Mg", 0.0493, 0.4478, 0.7462], ["Mg", 0.6195, 0.0356, 0.5981], ["O", 0.028, 0.0488, 0.6259], ["O", 0.9819, 0.1931, 0.5464], ["O", 0.4034, 0.9225, 0.5679], ["O", 0.7367, 0.5077, 0.7405], ["O", 0.0327, 0.2203, 0.8647], ["O", 0.0661, 0.6897, 0.5455], ["Sn", 0.0242, 0.6976, 0.8146], ["O", 0.2693, 0.4447, 0.9511], ["O", 0.253, 0.6701, 0.6981], ["Mg", 0.6366, 0.9114, 0.9088], ["O", 0.3705, 0.9091, 0.9789], ["O", 0.43, 0.9807, 0.4722], ["O", 0.0104, 0.2393, 0.9457], ["Mg", 0.6653, 0.0807, 0.7807], ["O", 0.5302, 0.8837, 0.7082], ["Mg", 0.9123, 0.023, 0.583], ["Mg", 0.5536, 0.5338, 0.7465], ["Mg", 0.2315, 0.6738, 0.5331], ["Sn", 0.2345, 0.238, 0.6789], ["Sn", 0.1265, 0.9783, 0.6694], ["Sn", 0.0018, 0.7268, 0.5991], ["Sn", 0.1877, 0.3288, 0.8406], ["Mg", 0.981, 0.378, 0.9011], ["O", 0.2756, 0.2332, 0.7945], ["O", 0.5643, 0.3572, 0.8824], ["O", 0.3177, 0.4504, 0.8355], ["O", 0.7313, 0.4779, 0.6505], ["O", 0.1141, 0.8459, 0.7952], ["O", 0.213, 0.1224, 0.5611], ["Mg", 0.3846, 0.0654, 0.858], ["O", 0.7211, 0.2273, 0.6803], ["Sn", 0.8823, 0.3284, 0.5284]]}, "definitions": "The barrier for holes is the channel's valence edge less the insulator's, and that for electrons is the insulator's conduction edge less the channel's. By our own rule, the glass's valence edge passes over one filled level for every 20 anions, which in oxides usually puts it 0.2 to 0.7 eV under the highest, and with nitrogen can put it further. Its conduction edge passes over up to as many empty levels that are spread over fewer than ten atoms.", "notes_on_the_results": {"why_null": "Most of this design's stacks have no gap, so charge can cross their interfaces and pin the line-up. The mean barriers are left null, as are those of each stack with no gap."}, "run_times": ["r²SCAN and HSE06 on the channel's crystal in our DFT code (8 atoms): 44 s on 16 vCPUs (Intel Xeon).", "melt, quench and vibrations of the glass with PET-MAD, 6 runs (120 atoms): 2,056 to 3,907 s each on 4 vCPUs (AMD EPYC).", "r²SCAN relaxation of the glass in our DFT code, 6 runs (120 atoms): 142 to 683 s each on 16 vCPUs (AMD EPYC, Intel Xeon).", "levels of the glass in our DFT code, once with HSE06 and twice with dielectric-dependent PBE0, 6 runs (120 atoms): 348 to 706 s each on 16 vCPUs (AMD EPYC, Intel Xeon).", "melt and quench of the insulator on the channel with PET-MAD, 10 runs (249 atoms): 599 to 1,864 s each on 16 vCPUs (AMD EPYC, Intel Xeon).", "r²SCAN relaxation of the stack in our DFT code, 10 runs (249 atoms): 312 to 778 s each on 16 vCPUs (AMD EPYC, Intel Xeon)."]}